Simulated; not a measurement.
{"formula": "Zn2InSbO6", "space_group": "C2/c", "property": "band gap", "method": {"name": "HSE06, without phonons or spin–orbit coupling, but for the values that name the coupling", "program": "dft", "known_error": "In our tests on 31 oxides and halides of Zn, Cd, Ga, In, Ge, Sn or Sb, HSE06's gap was nearly always narrower than the measured one, by 0.55 eV on average."}, "notes": ["The change that spin–orbit coupling makes to the gap is from HSE06 made self-consistent with it.", "Coordinates of k are in the reciprocal axes of the conventional cell."], "values": {"band_gap_eV": 2.88, "gap_type": "indirect", "valence_top_at": "zone-boundary point k = (1, 0, 0)", "conduction_bottom_at": "Γ", "least_direct_gap_eV": 2.99, "least_direct_gap_at": "Γ", "band_gap_with_spin_orbit_eV": 2.88, "least_direct_gap_with_spin_orbit_eV": 2.99}, "structure": {"cell": {"a": 10.966, "b": 9.045, "c": 5.842, "beta": 112.13}, "sites": [["Zn", "8f", 0.2037, 0.0707, 0.1491], ["In", "4e", 0, 0.4015, 0.25], ["Sb", "4e", 0, 0.7665, 0.25], ["O", "8f", 0.0919, 0.2457, 0.1104], ["O", "8f", 0.1054, 0.4092, 0.6771], ["O", "8f", 0.1405, 0.0907, 0.7842]], "relaxed_in": "r²SCAN", "starting_structure": "a calculated one from the Alexandria database"}, "ground_state": {"method": "r²SCAN", "program": "dft", "energy_above_hull_meV_per_atom": 91, "band_gap_eV": 1.72, "band_gap_with_spin_orbit_eV": 1.72, "magnetic_order": "none"}, "run_times": {"this_property": ["HSE06 single point with band energies, 2 runs (20 atoms): 11 s (18 k-points, bands at 1 k-point) and 24 s (36 k-points, bands at 4 k-points) on 16 vCPUs (AMD EPYC).", "HSE06+SOC single point with band energies (20 atoms, 18 k-points, bands at 1 k-point): 54 s on 32 vCPUs (AMD EPYC).", "Together these used 38 vCPU-minutes."]}}